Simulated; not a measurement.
{"formula": "Hf2FeNi", "space_group": "P4/mmm", "property": "relaxed structure and formation energy", "method": {"name": "r²SCAN", "program": "our DFT code", "known_error": "On magnetic metals in our tests, it missed measured formation enthalpies by 0.08 eV per atom and volumes by 2% on average. Its competing phases and elements may have used any of our builds. Put on one zero, their energies agreed within 0.13 meV per atom in nine of ten, but about one magnetic run in fifty ended in another state."}, "notes": ["A learned potential took the relaxation's first steps, and DFT finished it. No distortion of lower symmetry was looked for, except any that an order of spins or orbitals brings, so the crystal may be unstable against one.", "The values with spin–orbit coupling rest on a further run, with no atom moved and the spins started along c. All the others leave it out. In our tests on six compounds, our DFT code and VASP differed by 0.01 eV per atom on average in the coupling's effect on the formation energy.", "The hull is built from a list of measured and predicted phases of these elements, in the same method. Most of those were relaxed by a learned potential and then loosely by DFT, which in a few left the potential's cell as it was.", "In our tests the cohesive energies of 22 transition metals missed by 0.4 eV per atom on average, and a compound carries its elements' errors in proportion.", "The states at the Fermi level are averaged over about 0.1 eV.", "Our list of phases has no other structure of this formula, so none was compared.", "r²SCAN puts the magnetic metals Cr, Fe and Co too low in energy beside many of their compounds, so one that has been made can seem unstable, most of all where that element is among its competing phases. In our tests, the formation energies of CoSb, Co₂P, Zr₂Co, HfCo₂, FeGe, FeSi and Cr₃Si lay about 0.1 to 0.2 eV per atom above measured ones, but those of Pt's alloys with Cr or Fe (CrPt₃, FePt, FePt₃ and Fe₃Pt) lay about as far below.", "r²SCAN can give a metal moments that are too large, or that the real one lacks, and can choose the wrong order."], "structure": {"cell": {"a": 3.178, "c": 6.249}, "sites": [["Hf", "2g", 0, 0, 0.2463], ["Fe", "1c", 0.5, 0.5, 0], ["Ni", "1d", 0.5, 0.5, 0.5]], "relaxed_in": "r²SCAN", "before_relaxation": {"source": "a calculated one from the Alexandria database", "space_group": "P4/mmm", "cell": {"a": 3.179, "c": 6.267}, "sites": [["Hf", "2g", 0, 0, 0.2463], ["Fe", "1c", 0.5, 0.5, 0], ["Ni", "1d", 0.5, 0.5, 0.5]]}}, "values": {"formation_energy_eV_per_atom": -0.279, "energy_above_hull_meV_per_atom": 67, "cohesive_energy_eV_per_atom": 5.79, "band_gap_eV": 0.0, "states_at_fermi_level_per_eV_per_atom": 0.68, "unenhanced_sommerfeld_coefficient_mJ_per_K2_per_mol_of_atoms": 1.59, "density_g_per_cm3": 12.4, "volume_Å3_per_atom": 15.78, "magnetic_order": "ferromagnetic", "kind_of_order_is_decided_in_this_method": true, "net_moment_μB_per_formula_unit": 0.98, "formation_energy_with_spin_orbit_eV_per_atom": -0.291, "band_gap_with_spin_orbit_eV": 0.0, "states_at_fermi_level_with_spin_orbit_per_eV_per_atom": 0.66, "dimensions_of_bonding": 3, "is_polar": false, "nearest_neighbours_Å": {"Hf–Fe": 2.72, "Hf–Ni": 2.75}, "neighbours": {"Hf": "4 Fe at 2.72 Å, 4 Ni at 2.75 Å and 6 Hf (1 at 3.08, 1 at 3.17 and 4 at 3.18 Å)", "Fe": "8 Hf at 2.72 Å, 2 Ni at 3.12 Å and 4 Fe at 3.18 Å", "Ni": "8 Hf at 2.75 Å, 2 Fe at 3.12 Å and 4 Ni at 3.18 Å"}, "lowest_mixture_of_other_formulas": [{"formula": "HfNi", "space_group": "Cmcm", "share_of_atoms": 0.5, "formation_energy_eV_per_atom": -0.5, "structure_is_from": "the Materials Project"}, {"formula": "HfFe2", "space_group": "Fd-3m", "share_of_atoms": 0.375, "formation_energy_eV_per_atom": -0.256, "structure_is_from": "the Materials Project"}, {"formula": "Hf", "share_of_atoms": 0.125}], "energy_above_that_mixture_meV_per_atom": 67}, "notes_on_the_results": {"notes": ["The formation energy is relative to hcp Hf, ferromagnetic bcc Fe and ferromagnetic fcc Ni."]}, "run_times": {"relaxation_and_ground_state": ["The learned potential PET-OMat, first guess at the structure, which DFT may not use (4 atoms): 9 s on 4 vCPUs (AMD EPYC).", "Our DFT code, r²SCAN single point, 16 runs: from 8 s (4 atoms, 486 k-points, light settings) to 45 s (8 atoms, 676 k-points, spin-polarised) on 4 vCPUs, summing to 5.8 min.", "Our DFT code, r²SCAN single point (16 atoms, 900 k-points, spin-polarised): 55 s on 16 vCPUs (AMD EPYC).", "Our DFT code, r²SCAN relaxation (4 atoms, 576 k-points, spin-polarised, 6 steps): 23 s on 4 vCPUs (AMD EPYC).", "Our DFT code, r²SCAN relaxation, 4 runs (spin-polarised): from 17 s (8 atoms, 288 k-points, 5 steps) to 1.7 min (16 atoms, 900 k-points, 4 steps) on 16 vCPUs (AMD EPYC), summing to 3.0 min.", "Our DFT code, r²SCAN relaxation (8 atoms, 288 k-points, spin-polarised, 6 steps): 46 s on 16 vCPUs (AMD EPYC).", "Our DFT code, r²SCAN single point with band energies (4 atoms, 3,600 k-points, bands at 306 k-points, spin-polarised): 13 s on 16 vCPUs (AMD EPYC).", "Our DFT code, r²SCAN single point with density of states (4 atoms, 2,250 k-points, spin-polarised): 38 s on 4 vCPUs (AMD EPYC).", "Our DFT code, r²SCAN+SOC single point with density of states (4 atoms, 2,250 k-points): 29 s on 16 vCPUs (AMD EPYC).", "Together these used 1.9 vCPU-hours."]}}